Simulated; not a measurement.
{"formula": "PdCrGeO6", "space_group": "P4_2nm", "property": "altermagnetism and spin splitting", "method": {"name": "r²SCAN", "program": "dft", "known_error": "Its classing of a given order agreed with a second analysis for all 137 antiferromagnets in our tests, so it is as sure as the calculated order and structure."}, "notes": ["The remaining notes are on the crystal's structure and ground state.", "r²SCAN can choose the wrong magnetic order, or give one to a crystal that really has none."], "caution": "The crystal's structure or ground state is in some doubt; see the notes after the results.", "values": {"is_altermagnet": false, "largest_spin_moment_within_a_sphere_μB": 1.68, "best_other_order_less_best_altermagnet_meV_per_magnetic_atom": -8.6}, "structure": {"cell": {"a": 4.443, "c": 8.908}, "sites": [["Pd", "2a", 0, 0, 0], ["Cr", "2a", 0, 0, 0.3328], ["Ge", "2a", 0, 0, 0.6654], ["O", "4c", 0.1866, 0.1866, 0.501], ["O", "4c", 0.1985, 0.1985, 0.8261], ["O", "4c", 0.1998, 0.1998, 0.1729]], "relaxed_in": "r²SCAN", "starting_structure": "a calculated one from the Alexandria database"}, "ground_state": {"method": "r²SCAN", "program": "dft", "energy_above_hull_meV_per_atom": 33, "magnetic_order": "antiferromagnetic"}, "notes_on_the_results": {"notes": ["In the calculated order, spins are opposed in all of the Cr–Cr pairs at 4.44 Å and in half at 5.45 Å. The real crystal's pattern can be another.", "It isn't an altermagnet, since a translation takes one spin's atoms to the other's, which makes the two spins' bands the same at every k-point. Of the orders that were searched, the best altermagnet lies 8.6 meV per Cr higher. That compares the best order of each sort on the structure and k-points of the search's rougher runs, and so leaves out what each gains by relaxing.", "The remaining notes are on the crystal's structure and ground state.", "Without a U, the gap in r²SCAN of a compound with moments on an open d shell can be several times too narrow."]}}